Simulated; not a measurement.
{"film": "amorphous Ge₂As₃Se₅", "guest": "Ti", "method": "Plane-wave PAW DFT in our DFT code, at Γ, in fixed periodic cells with one added atom of the guest. Many starts were proposed by a learned potential, and r²SCAN found every structure here, with a cutoff of 330 eV, coarse grids and a held total spin. Energies are single points at those structures, with a free spin and the program's search for lower electronic states, in r²SCAN, r²SCAN+rVV10 and PBEsol at 570 eV, and in HSE06 and DD-PBE0 at 510 eV. (The cutoffs are smooth, and the program's warnings quote their upper ends, 10% higher.) Another method may prefer another site, spin or path than r²SCAN's. DD-PBE0 is PBE0 with 1/ε∞ of exact exchange, here 0.14. A full shell with a wide gap was tested for a magnetic state only in r²SCAN. There is no spin–orbit coupling, and no thermal or zero-point term. A cell's highest filled and lowest empty Kohn–Sham levels are given where they lie at the guest, shifted for its images, which can put them outside the gap.", "cells": "The film is modelled by 6 periodic cells, with no surface, which were chosen from 10 for a low energy and a wide gap. First a learned NEP potential quenched them from the melt at a median rate of about 0.5 K/ps under 0.3 GPa, and the learned PET-MAD-S 1.6 annealed those. r²SCAN, in an earlier build of our DFT code, then aged each by keeping whichever of over 100 local disturbances lowered it, and r²SCAN+rVV10 relaxed it to zero stress. This record uses 2 of them.", "check_against_measurements": "We found no measured energy of solution or charge level to check these against. In As₂Se₃, cells with Cu, Ag or Au are stablest at −1 at mid-gap, while tracers of all three drift as about +1 in the real glass. In HSE06, +1 lies under 0.1 eV higher (4% of the gap or less). The guest's Bader charge is nearly the same at both, so the glass holds the two further electrons. Ten ions' bonds in silica, two silicate glasses and As₂Se₃ were a mean of 3.7% from those in X-ray absorption, and mostly too long, which missed our mark of 3%. The measured ions have compensating charges nearby, which these lack, and six are in a glass of another composition.", "known_errors": "Cells scatter by a median 0.14 eV, and in 10 trials another seed's first search moved the stablest energy by a mean of 0.15 eV (each about 6% of a typical one), and at worst by 0.65 eV. In cells four times as large, 9 energies at charge +1 moved by a mean of 0.02 eV (about 1%), 16 at +2 by 0.10 eV (2%), and 10 at higher charges by 0.25 eV (5%), and at worst by 0.53 eV. About a tenth of charged sites have a potential that is centred away from the guest, and can be further off. VASP's r²SCAN, at the same structures, differed from 21 energies of solution by a mean of 0.04 eV (1.5%). A search twice as hard found a site over 0.1 eV lower for 16 of 81 charges, and ended that much higher for 3. Real films have rarer and deeper sites, and other defects, than a few small cells do, and their density may differ.", "film_alone": {"atoms_in_a_cell": {"As": 30, "Ge": 20, "Se": 50}, "density_g_per_cm3": 4.48, "r²SCAN_permittivity_at_Γ_as_a_median_of_three_cells": {"static": 9.21, "optical": 6.99}, "gap_at_Γ_eV": {"r²SCAN": 1.32, "r²SCAN+rVV10": 1.31, "PBEsol": 1.06, "HSE06": 1.78, "DD-PBE0": 1.85}, "flaws_summed_over_these_cells": {"As with 4 bonds": 1, "Ge with 3 bonds": 2, "Ge with 2 bonds": 2, "Se with 3 bonds": 3, "Se with 1 bonds": 2}}, "definitions": "An energy of solution is that of moving one atom from its own crystal (hcp Ti, relaxed in each semilocal method on a dense mesh), or from the vacuum, to the lowest site found in a cell. Any electrons go to or from the middle of that method's gap. A real contact sets another Fermi level, and each eV higher adds the charge × 1 eV, so a negative energy needn't mean that the metal dissolves. A charge is the whole cell's, and needn't be the guest's oxidation state. Its images are corrected by Kumagai and Oba's scheme. Charges from 0 to +4 were tried. A learned potential relaxed over 100 starts in a cell, in its voids and its bonds, and at each charge r²SCAN relaxed the lowest few and some others. The guest replaces no atom, so a slow reaction with the film could end lower. A charge has values only if r²SCAN leaves no loose electron, hole or spin in the film in at least half of the cells, though the film's own bonds may take up or give a pair of electrons. A level under 0 or over the gap lies in a band. Two of the film's atoms count as bonded up to 0.33 Å over their covalent radii's sum, unless both are Si, Ge, B or P and they share two or more N, O or C neighbours. A bond is listed as broken or made only if their distance also changes by over 0.5 Å, and a metal's contacts with metals, Si or Ge aren't listed.", "stablest_charge_at_mid-gap": {"r²SCAN": "0", "r²SCAN+rVV10": "0", "PBEsol": "0", "HSE06": "0", "DD-PBE0": "0"}, "its_mean_energy_of_solution_eV": {"from_its_crystal": {"r²SCAN": -2.05, "r²SCAN+rVV10": -2.12, "PBEsol": -1.82}, "from_the_free_atom": {"r²SCAN": -6.69, "r²SCAN+rVV10": -6.99, "PBEsol": -7.65, "HSE06": -6.05, "DD-PBE0": -6.5}}, "references'_moments_μB": {"the_free_atom": {"r²SCAN": 4.0, "r²SCAN+rVV10": 4.0, "PBEsol": 4.0, "HSE06": 2.0, "DD-PBE0": 4.0}}, "mean_charge_levels_over_the_valence_edge_eV": {"r²SCAN": {"+4/+3": -0.72, "+3/+2": -0.4, "+2/+1": 0.22, "+1/0": 0.29}, "r²SCAN+rVV10": {"+4/+3": -0.71, "+3/+2": -0.4, "+2/+1": 0.22, "+1/0": 0.27}, "PBEsol": {"+4/+2": -0.56, "+2/0": 0.25}, "HSE06": {"+4/+3": -0.82, "+3/+2": 0.1, "+2/+1": 0.27, "+1/0": 0.76}, "DD-PBE0": {"+4/+3": -0.48, "+3/+2": -0.09, "+2/+1": 0.48, "+1/0": 0.61}}, "methods_agree_on": {"the_stablest_charge": true, "the_sign_from_its_crystal": true, "the_sign_from_the_free_atom": true}, "by_charge": {"0": {"mean_from_its_crystal_eV": {"r²SCAN": -2.05, "r²SCAN+rVV10": -2.12, "PBEsol": -1.82}, "mean_from_the_free_atom_eV": {"r²SCAN": -6.69, "r²SCAN+rVV10": -6.99, "PBEsol": -7.65, "HSE06": -6.05, "DD-PBE0": -6.5}, "r²SCAN_lowest_sites": {"cell 1": {"from_its_crystal_eV": -1.96, "film's_bonds_changed": {"broken": {"As–Se": 1, "Ge–Se": 2}, "made": {"As–Ge": 1}}, "neighbours_Å": "Se 2.33, Se 2.46, Se 2.52, Se 2.62, Se 2.74", "guest's_Bader_charge_e": 1.67, "cell's_moment_μB": 0, "lowest_empty_level": {"over_the_film's_valence_edge_eV": 0.94, "share_on_the_guest": 0.42}, "atoms_within_3.6_Å_of_the_guest_xyz": "Se 0.51 -1.32 1.86; Se 0.48 -1.12 -2.14; Se -2.50 -0.13 -0.22; Se -0.84 2.04 1.42; Se 2.50 1.09 -0.22; Ge -1.87 -1.17 -2.22; Ge -1.43 -0.03 2.91"}, "cell 2": {"from_its_crystal_eV": -2.14, "film's_bonds_changed": {"broken": {"As–Se": 2, "Ge–Se": 1}, "made": {"As–Ge": 1}}, "neighbours_Å": "Se 2.46, Se 2.46, Se 2.47, As 2.55, Se 2.65, As 3.00, As 3.11", "guest's_Bader_charge_e": 1.62, "cell's_moment_μB": 0, "lowest_empty_level": {"over_the_film's_valence_edge_eV": 0.96, "share_on_the_guest": 0.38}, "atoms_within_3.6_Å_of_the_guest_xyz": "Se 1.53 1.58 -1.11; Se -1.34 1.64 1.26; Se 1.08 -1.48 1.66; As -2.02 -1.44 -0.59; Se -0.21 -1.48 -2.18; As -0.62 2.30 -1.82; As -2.79 0.83 -1.10; As -0.14 1.11 3.26; Ge -0.79 0.52 -3.41"}}}, "+1": {"mean_from_its_crystal_eV": {"r²SCAN": -1.68, "r²SCAN+rVV10": -1.74, "PBEsol": -1.46}, "mean_from_the_free_atom_eV": {"r²SCAN": -6.32, "r²SCAN+rVV10": -6.61, "PBEsol": -7.29, "HSE06": -5.92, "DD-PBE0": -6.18}, "r²SCAN_lowest_sites": {"cell 1": {"from_its_crystal_eV": -1.66, "charge_correction_in_that_eV": 0.1, "film's_bonds_changed": {"broken": {"As–Se": 2, "Ge–Se": 1}, "made": {"As–Se": 1, "Ge–Se": 1}}, "neighbours_Å": "Se 2.45, Se 2.64, As 2.65, Se 2.67, Se 2.69, Se 2.72", "guest's_Bader_charge_e": 1.53, "cell's_moment_μB": 1.0, "guest's_Hirshfeld_moment_μB": 0.82, "highest_filled_level": {"over_the_film's_valence_edge_eV": 0.37, "share_on_the_guest": 0.61}, "atoms_within_3.6_Å_of_the_guest_xyz": "Se -1.41 0.22 -1.99; Se 2.04 1.15 1.21; As 2.27 0.79 -1.13; Se -0.83 -1.55 2.02; Se 1.29 -2.24 -0.75; Se -1.71 1.76 1.17; Ge -0.10 -1.59 -2.64; Ge -2.79 -0.24 1.78"}, "cell 2": {"from_its_crystal_eV": -1.69, "charge_correction_in_that_eV": 0.15, "film's_bonds_changed": {"broken": {"As–Se": 2, "As–As": 1, "Ge–Se": 3, "Se–Se": 1}, "made": {"As–Se": 3, "As–Ge": 1, "Ge–Se": 2}}, "neighbours_Å": "Se 2.41, Se 2.52, Se 2.57, Se 2.65, As 2.67, Ge 2.91", "guest's_Bader_charge_e": 1.54, "cell's_moment_μB": 1.0, "guest's_Hirshfeld_moment_μB": 0.76, "highest_filled_level": {"over_the_film's_valence_edge_eV": 0.03, "share_on_the_guest": 0.52}, "atoms_within_3.6_Å_of_the_guest_xyz": "Se -0.95 2.12 0.64; Se -1.52 -1.74 0.99; Se 1.55 1.01 -1.79; Se 1.17 -2.35 -0.34; As -1.43 -0.65 -2.16; Ge 2.50 0.93 1.17"}}}, "+2": {"mean_from_its_crystal_eV": {"r²SCAN": -1.23, "r²SCAN+rVV10": -1.3, "PBEsol": -1.26}, "mean_from_the_free_atom_eV": {"r²SCAN": -5.88, "r²SCAN+rVV10": -6.18, "PBEsol": -7.08, "HSE06": -5.29, "DD-PBE0": -5.74}, "r²SCAN_lowest_sites": {"cell 1": {"from_its_crystal_eV": -1.36, "charge_correction_in_that_eV": 0.49, "film's_bonds_changed": {"broken": {"As–Se": 2}, "made": {"As–Se": 2}}, "neighbours_Å": "Se 2.44, Se 2.48, Se 2.59, As 2.65, Se 2.69, Se 2.76", "guest's_Bader_charge_e": 1.64, "cell's_moment_μB": 0, "lowest_empty_level": {"over_the_film's_valence_edge_eV": 0.59, "share_on_the_guest": 0.47}, "atoms_within_3.6_Å_of_the_guest_xyz": "Se -1.40 0.26 -1.98; Se 1.90 1.15 1.11; Se -0.83 -1.61 1.85; As 2.31 0.58 -1.16; Se 1.17 -2.28 -0.84; Se -1.86 1.72 1.09; Ge -0.21 -1.61 -2.73; Ge -2.79 -0.35 1.68"}, "cell 2": {"from_its_crystal_eV": -1.1, "charge_correction_in_that_eV": 0.56, "film's_bonds_changed": {"broken": {"As–Se": 2, "As–As": 1, "Ge–Se": 3, "Se–Se": 1}, "made": {"As–Se": 3, "As–Ge": 1, "Ge–Se": 2}}, "neighbours_Å": "Se 2.36, Se 2.49, Se 2.51, As 2.67, Se 2.72, Ge 2.89", "guest's_Bader_charge_e": 1.62, "cell's_moment_μB": 0, "lowest_empty_level": {"over_the_film's_valence_edge_eV": 0.1, "share_on_the_guest": 0.48}, "atoms_within_3.6_Å_of_the_guest_xyz": "Se -0.88 2.05 0.76; Se 1.39 1.00 -1.81; Se -1.50 -1.71 1.05; As -1.48 -0.72 -2.10; Se 1.17 -2.45 -0.21; Ge 2.48 0.84 1.21"}}}, "+3": {"mean_from_its_crystal_eV": {"r²SCAN": -0.18, "r²SCAN+rVV10": -0.25, "PBEsol": -0.01}, "mean_from_the_free_atom_eV": {"r²SCAN": -4.82, "r²SCAN+rVV10": -5.13, "PBEsol": -5.83, "HSE06": -4.51, "DD-PBE0": -4.73}, "r²SCAN_lowest_sites": {"cell 1": {"from_its_crystal_eV": -0.2, "charge_correction_in_that_eV": 1.11, "film's_bonds_changed": {"broken": {"As–Se": 1, "Ge–Se": 1}, "made": {"As–Se": 1, "Ge–Se": 1}}, "neighbours_Å": "Se 2.58, Se 2.60, Se 2.62, Se 2.69, Se 2.70, Ge 2.71", "guest's_Bader_charge_e": 1.55, "cell's_moment_μB": 1.0, "guest's_Hirshfeld_moment_μB": 0.9, "highest_filled_level": {"over_the_film's_valence_edge_eV": -0.79, "share_on_the_guest": 0.5}, "lowest_empty_level": {"over_the_film's_valence_edge_eV": -0.03, "share_on_the_guest": 0.53}, "atoms_within_3.6_Å_of_the_guest_xyz": "Se -2.36 -0.81 0.66; Se 1.52 -1.90 0.91; Se 0.85 -0.73 -2.37; Se -1.19 2.14 -1.12; Se -0.56 0.91 2.48; Ge 1.89 1.88 0.49; Ge -0.22 1.28 -3.18; Ge -1.37 -1.42 2.95"}, "cell 2": {"from_its_crystal_eV": -0.16, "charge_correction_in_that_eV": 1.19, "film's_bonds_changed": {"broken": {"As–As": 1, "Ge–Se": 2}, "made": {"As–Se": 1, "As–Ge": 1, "Ge–Se": 1}}, "neighbours_Å": "Se 2.39, Se 2.63, Se 2.65, As 2.67, Se 2.74, Ge 2.84", "guest's_Bader_charge_e": 1.53, "cell's_moment_μB": 1.0, "guest's_Hirshfeld_moment_μB": 0.83, "highest_filled_level": {"over_the_film's_valence_edge_eV": -0.89, "share_on_the_guest": 0.57}, "lowest_empty_level": {"over_the_film's_valence_edge_eV": -0.11, "share_on_the_guest": 0.44}, "atoms_within_3.6_Å_of_the_guest_xyz": "Se -0.96 2.14 0.46; Se 1.45 0.99 -1.96; Se -1.63 -1.63 1.29; As -1.46 -0.82 -2.07; Se 1.12 -2.47 -0.38; Ge 2.48 0.80 1.12"}}}, "+4": {"mean_from_its_crystal_eV": {"r²SCAN": 1.21, "r²SCAN+rVV10": 1.11, "PBEsol": 0.91}, "mean_from_the_free_atom_eV": {"r²SCAN": -3.44, "r²SCAN+rVV10": -3.77, "PBEsol": -4.91, "HSE06": -2.79, "DD-PBE0": -3.32}, "r²SCAN_lowest_sites": {"cell 1": {"from_its_crystal_eV": 1.22, "charge_correction_in_that_eV": 2.08, "film's_bonds_changed": {"broken": {"As–Se": 1}, "made": {"As–Se": 2}}, "neighbours_Å": "Se 2.37, Se 2.50, Se 2.61, Se 2.65, Se 2.91, Ge 3.12", "guest's_Bader_charge_e": 1.65, "cell's_moment_μB": 0, "lowest_empty_level": {"over_the_film's_valence_edge_eV": -0.56, "share_on_the_guest": 0.56}, "atoms_within_3.6_Å_of_the_guest_xyz": "Se 0.66 2.00 1.10; Se 1.68 0.48 -1.79; Se -1.58 0.93 -1.86; Se 1.49 -1.72 1.36; Se -2.24 -1.85 -0.19; Ge -1.71 0.21 2.60"}, "cell 2": {"from_its_crystal_eV": 1.2, "charge_correction_in_that_eV": 2.07, "film's_bonds_changed": {"broken": {"As–As": 1, "Ge–Se": 2}, "made": {"As–Se": 1, "As–Ge": 1, "Ge–Se": 1}}, "neighbours_Å": "Se 2.35, Se 2.61, Se 2.62, As 2.72, Se 2.74, Ge 2.82", "guest's_Bader_charge_e": 1.62, "cell's_moment_μB": 0, "lowest_empty_level": {"over_the_film's_valence_edge_eV": -0.67, "share_on_the_guest": 0.54}, "atoms_within_3.6_Å_of_the_guest_xyz": "Se -0.92 2.13 0.32; Se 1.30 1.07 -2.00; Se -1.76 -1.62 1.05; As -1.48 -0.76 -2.16; Se 1.13 -2.45 -0.50; Ge 2.53 0.90 0.87; Se 0.48 -0.69 3.46"}}}}, "doubts": ["Some of these results are doubtful; see the notes after them."], "notes_on_the_results": {"doubts": ["No lower charge than the stablest was tried.", "At charge 0 in cell 2, the guest binds to or undoes a flaw of the cell's own (Se with 1 bonds), which may hold some of the charge, and may be rarer in a real film.", "At charge +1 in cell 1, the guest binds to or undoes a flaw of the cell's own (Se with 3 bonds), which may hold some of the charge, and may be rarer in a real film.", "At charge +1 in cell 2, the guest binds to or undoes a flaw of the cell's own (Ge with 3 bonds, Se with 1 bonds, Se with 3 bonds), which may hold some of the charge, and may be rarer in a real film.", "At charge +1 in cell 2, the charge may only just stay at the guest, as it didn't in the search's first look, which can have been at another site.", "At charge +2 in cell 1, the guest binds to or undoes a flaw of the cell's own (Se with 3 bonds), which may hold some of the charge, and may be rarer in a real film.", "At charge +2 in cell 2, the guest binds to or undoes a flaw of the cell's own (Ge with 3 bonds, Se with 1 bonds, Se with 3 bonds), which may hold some of the charge, and may be rarer in a real film.", "At charge +3 in cell 1, the guest binds to or undoes a flaw of the cell's own (Ge with 2 bonds, Ge with 3 bonds, Se with 3 bonds), which may hold some of the charge, and may be rarer in a real film.", "At charge +3 in cell 2, the guest binds to or undoes a flaw of the cell's own (Ge with 3 bonds, Se with 1 bonds, Se with 3 bonds), which may hold some of the charge, and may be rarer in a real film.", "At charge +4 in cell 1, the guest binds to or undoes a flaw of the cell's own (As with 4 bonds, Ge with 3 bonds, Se with 1 bonds), which may hold some of the charge, and may be rarer in a real film.", "At charge +4 in cell 2, the guest binds to or undoes a flaw of the cell's own (Ge with 3 bonds, Se with 1 bonds, Se with 3 bonds), which may hold some of the charge, and may be rarer in a real film."]}, "run_times": ["the guest's starting places, by geometry alone, 2 runs: 8 to 9 s each on 4 vCPUs (AMD EPYC 9755).", "relaxations with a learned potential, and not DFT, 20 runs (101 atoms): 4 to 16 s each on one shared H100.", "relaxations at each charge, in r²SCAN at the searches' cutoff, in our DFT code, 2 runs (101 atoms): 340 to 366 s each on one H100.", "single points in r²SCAN, then r²SCAN+rVV10, then PBEsol, with the search for lower states, in our DFT code, 12 runs (100 to 101 atoms): 223 to 2,049 s each on 8 vCPUs (AMD EPYC, AMD EPYC 9755, Intel Xeon).", "single points in HSE06, then DD-PBE0, with the search for lower states, in our DFT code, 2 runs (100 atoms): 1,172 to 3,849 s each on 16 vCPUs (AMD EPYC, Intel Xeon).", "single points in HSE06, then DD-PBE0, with the search for lower states, in our DFT code, 10 runs (101 atoms): 49 to 69 s each on one H100.", "relaxations of the film with the guest taken out, in r²SCAN at the searches' cutoff, in our DFT code, 2 runs (100 atoms): 1,580 to 1,960 s each on 4 vCPUs (AMD EPYC 9755).", "single points in r²SCAN, with the search for lower states, in our DFT code, 2 runs (100 atoms): 652 to 705 s each on 8 vCPUs (AMD EPYC 9755).", "relaxations at each charge, in r²SCAN at the searches' cutoff, in our DFT code (101 atoms): 5,479 s on 4 vCPUs (AMD EPYC 9755).", "the free atom in r²SCAN, in our DFT code (1 atoms): 245 s on 8 vCPUs (AMD EPYC).", "the free atom in r²SCAN+rVV10, in our DFT code (1 atoms): 95 s on 8 vCPUs (AMD EPYC).", "the free atom in PBEsol, in our DFT code (1 atoms): 60 s on 8 vCPUs (AMD EPYC).", "the free atom in HSE06, in our DFT code (1 atoms): 80 s on 8 vCPUs (AMD EPYC).", "the free atom in DD-PBE0, in our DFT code (1 atoms): 1,199 s on 8 vCPUs (AMD EPYC 9755).", "the guest's own crystal, relaxed in r²SCAN, in our DFT code (2 atoms): 14 s on 8 vCPUs (AMD EPYC).", "the guest's own crystal, relaxed in r²SCAN+rVV10, in our DFT code (2 atoms): 18 s on 8 vCPUs (AMD EPYC).", "the guest's own crystal, relaxed in PBEsol, in our DFT code (2 atoms): 10 s on 8 vCPUs (AMD EPYC)."]}